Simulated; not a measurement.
{"formula": "Ag2SnSbS4", "space_group": "Pmn2_1", "property": "optical response and colour of a metal", "method": {"name": "r²SCAN+rVV10", "program": "dft", "known_error": "In our tests on 21 metals, its reflectance near 633 nm missed the measured one by 4 percentage points in the median, but by 19 to 28 in copper, TiN and AuAl₂, and in an earlier test by 38 in VN."}, "notes": ["The spectrum is that of independent particles, without local fields or spin–orbit coupling. The free electrons' damping isn't calculated, but taken as 0.1 eV. The transitions between bands are smeared by 0.1 eV, and their lifetimes, which would smooth peaks and dips, are left out.", "A reflectance is a flat surface's at normal incidence, and the colour is that of its mirror reflection in daylight. They and ε are means over polarisations. The film is free-standing and has that mean ε, and the sunlight is AM1.5G. The sphere is far smaller than the wavelength, and a value for a range is a mean over photon energy.", "r²SCAN+rVV10 puts the filled d bands of Ag too high, so any transitions from them begin too low, in a true metal by some tenths of an eV.", "The lowest plasmon is taken as the first energy at which ε₁ rises through zero with an ε₂ under 2, or under 5 if that zero is sharp. The strongest peak of energy loss can lie far higher. Over 8 eV ε₁ often grazes zero, so the plasmon can be many eV wide, and another zero could have counted. Its energy hasn't been tested against measurement."], "caution": "The crystal's structure or ground state is in some doubt; see the notes after the results.", "values": {"unscreened_plasma_energy_of_free_electrons_eV": 3.32, "least_unscreened_plasma_energy_over_polarisations_eV": 3.03, "polarisation_of_plasmon_and_onset": "along a", "lowest_plasmon_eV": 17.45, "interband_onset_eV": null, "reflectance_percent": {"450 nm": 44, "550 nm": 45, "633 nm": 42, "650 nm": 41}, "permittivity_at_633_nm": {"ε1": 6.8, "ε2": 14}, "interband_ε2": {"0.5 eV": 44, "0.75 eV": 11, "1 eV": 6.5, "1.25 eV": 8.6, "1.5 eV": 12, "2 eV": 14, "3 eV": 11, "5 eV": 10}, "colour_CIELAB": {"L*": 72, "a*": -2, "b*": 1, "C*": 3}, "sunlight_absorbed_by_an_opaque_piece_percent": 55, "daylight_through_a_10_nm_film_percent": 32, "width_of_hyperbolic_range_eV": 0.0, "absorption_of_a_small_sphere_in_water_um2_per_um3": {"400 to 700 nm": 15, "700 to 1350 nm": 7.8}, "mean_interband_ε2_from_800_to_2500_nm": 12}, "structure": {"cell": {"a": 10.796, "b": 5.54, "c": 5.574}, "sites": [["Ag", "4b", 0.2503, 0.2387, 0], ["Sn", "2a", 0, 0.259, 0.5183], ["Sb", "2a", 0, 0.742, 0.0093], ["S", "2a", 0, 0.2881, 0.0314], ["S", "2a", 0, 0.7591, 0.5586], ["S", "4b", 0.2507, 0.2517, 0.5168]], "relaxed_in": "r²SCAN+rVV10", "starting_structure": "a calculated one from the Alexandria database"}, "ground_state": {"method": "r²SCAN+rVV10", "program": "dft", "energy_above_hull_meV_per_atom": 93, "magnetic_order": "none"}, "notes_on_the_results": {"notes": ["The free electrons' plasma energy is 3.32 eV (3.7 along a, 3.2 along b and 3.0 along c). The plasmon is given for light polarised along a, where the crystal conducts best. That polarisation's ε₁ first rises through zero at 1.20 eV, but with an ε₂ of 6.8 that is too damped to count as a plasmon. The lowest zero that is sharp, or has little loss, is the plasmon at 17.45 eV.", "Up to 8 eV, the mean ε₂ of the transitions between bands has local peaks of 15 at 2.1 eV and 11 at 4.6 eV. For light polarised along a, the ε₂ of the transitions between bands is already over 1 at 0.3 eV, the lowest energy that is looked at, so no onset is given. A clear window, in which it stays under 1 just above the plasmon, is looked for only where the plasmon lies under 5 eV.", "At 633 nm, by axis, ε is 3.6 + 22i along a, 8.7 + 10i along b and 8.2 + 9.6i along c. Depending on the polarisation, it reflects 53% along a, 37% along b and 36% along c, a contrast of 17 points.", "Between 0.5 and 5 eV, a small sphere of it in water absorbs with its most prominent peak at 3.29 eV, where its cross-section for each volume is 33 μm² per μm³ and ε is −1.1 + 5.8i for the polarisation that absorbs most. By 5 eV that cross-section has risen further, to 50. The sphere's plasmon needs ε₁ near −3.5 and a small ε₂.", "From 2.11 eV to 3.42 eV, ε₁ is negative for one polarisation and positive for another, and that is the widest of several such stretches. But to count as hyperbolic it has to be larger in size than ε₂ in both, and no such range is 0.05 eV wide. Within that stretch it comes nearest at 2.56 eV, where ε is −6.5 + 12i along a, 7.2 + 11i along b and 7.5 + 11i along c.", "The remaining notes are on the crystal's structure and ground state.", "The crystal's relaxation moved far from the starting structure.", "Started from a learned potential's guess instead, DFT relaxes the crystal into another form, with space group Pmn2_1 and 22.80 Å³ per atom, which is 4 meV per atom lower."]}, "run_times": {"this_property": ["r²SCAN+rVV10 single point with independent-particle optics (16 atoms, 180 k-points, 90-point k-mesh for the optics, 187 bands, k·p interpolation between the k-points): 55 s on 16 vCPUs (AMD EPYC)."]}}